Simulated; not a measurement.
{"formula": "RbSbO(OH)4", "space_group": "P-1", "property": "spin–orbit splittings at the band edges", "method": {"name": "r²SCAN with spin–orbit coupling", "program": "dft", "known_error": "In our tests on 11 semiconductors with no atom heavier than tellurium, r²SCAN's split-off energies were typically 5% under the measured ones (in Carrier and Wei, arXiv:cond-mat/0403409), while its gaps are usually too narrow, and its spin splittings have had only one test against measurement (Sakano et al., arXiv:1205.3005)."}, "notes": ["The bands, and so the gap, were made self-consistent with spin–orbit coupling, with no atom moved.", "The crystal has an inversion, which with time reversal keeps every level twofold, so no band's spins are split.", "Coordinates of k are in the reciprocal axes of the conventional cell.", "The remaining notes are on the crystal's structure and ground state.", "The gap in r²SCAN is typically 20 to 30% too narrow, by our tests."], "structure": {"cell": {"a": 6.266, "b": 6.4, "c": 7.376, "alpha": 93.31, "beta": 108.87, "gamma": 112.21}, "sites": [["Rb", "2i", 0.1762, 0.0269, 0.2841], ["Sb", "2i", 0.4651, 0.6447, 0.1489], ["O", "2i", 0.2217, 0.5769, 0.2788], ["O", "2i", 0.2431, 0.7418, 0.9459], ["O", "2i", 0.3053, 0.3227, 0.993], ["O", "2i", 0.3211, 0.4416, 0.6258], ["O", "2i", 0.3498, 0.034, 0.7058], ["H", "2i", 0.0759, 0.6171, 0.8761], ["H", "2i", 0.2425, 0.5178, 0.6812], ["H", "2i", 0.278, 0.5309, 0.4045], ["H", "2i", 0.3252, 0.9295, 0.7978]], "relaxed_in": "r²SCAN", "starting_structure": "a guess, made by putting other elements into another crystal's structure, and relaxing or resizing it with learned potentials"}, "values": {"r²SCAN_gap_without_the_coupling_eV": 4.25, "r²SCAN_gap_with_the_coupling_eV": 4.25, "valence_top_at": "near k = (0.25, 0, −0.17)", "conduction_bottom_at": "Γ", "valence_spin_splitting_meV": 0, "valence_spin_splitting_coefficient_α_eV_Å": 0, "conduction_spin_splitting_meV": 0, "conduction_spin_splitting_coefficient_α_eV_Å": 0}, "ground_state": {"method": "r²SCAN", "program": "dft", "energy_above_hull_meV_per_atom": 0, "magnetic_order": "none"}, "notes_on_the_results": {"notes": ["Without the coupling, neither edge is a threefold level that lies clear of the other bands, so no split-off energy is given."]}, "run_times": {"this_property": ["r²SCAN+SOC single point with band energies (22 atoms, 48 k-points, with a search for the band edges over many further k-points): 10 s on 16 vCPUs (AMD EPYC)."]}}